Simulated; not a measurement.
{"formula": "TiCoRhPt", "space_group": "Pmmm", "property": "magnetic moments under pressure", "method": {"name": "r²SCAN, from cells of slightly less and more volume with the shape and atoms relaxed, at 0 K", "program": "dft", "known_error": "In our tests of r²SCAN on three strongly magnetic metals, the net moment's fall with pressure was within 12% of the measured one in two of them, but three times too small in YFe₂, and in 29 crystals whose d ln m/d ln V was 1 or more, another meta-GGA found no magnetic order in half, and typically differed by a factor of two in the rest."}, "notes": ["The values leave out spin–orbit coupling.", "The remaining notes are on the crystal's structure and ground state.", "r²SCAN can give a metal moments that are too large, or that the real one lacks, and can choose the wrong order."], "structure": {"cell": {"a": 3.686, "b": 3.873, "c": 3.857}, "sites": [["Ti", "1a", 0, 0, 0], ["Co", "1g", 0, 0.5, 0.5], ["Rh", "1f", 0.5, 0.5, 0], ["Pt", "1d", 0.5, 0, 0.5]], "relaxed_in": "r²SCAN", "starting_structure": "a calculated one from the Alexandria database"}, "values": {"log_moment_slope_with_log_volume": 1.05, "hydrostatic_bulk_modulus_GPa": 220}, "ground_state": {"method": "r²SCAN", "program": "dft", "energy_above_hull_meV_per_atom": 0, "magnetic_order": "ferromagnetic"}, "notes_on_the_results": {"notes": ["With 2% less and more volume (steps of 0.02 in ln V), and the shape and atoms relaxed, in the same magnetic order, the pressure changes by +4.61 and −4.20 GPa, which is a bulk modulus of 220 GPa. Each 1% of volume changes a by 0.28%, b by 0.43% and c by 0.30%.", "The integral of the spin density's size, which is 0.73 μB per atom, changes by −2.09% when squeezed and by +2.09% when stretched, so d ln m/d ln V is 1.05. The net moment changes by −0.018 and +0.017 μB per formula unit."]}, "run_times": {"this_property": ["r²SCAN relaxation in a fixed cell, 8 runs (4 atoms, 3,744 k-points, spin-polarised, 1 step): 11 to 24 s each on 16 vCPUs (AMD EPYC), summing to 2.5 min."]}}